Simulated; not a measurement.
{"formula": "TbH3", "space_group": "Fm-3m", "property": "optical response and colour of a metal", "method": {"name": "r²SCAN", "program": "our DFT code", "known_error": "In our tests on 21 metals, its reflectance near 633 nm missed the measured one by 4 percentage points in the median, but by 19 to 28 in copper, TiN and AuAl₂, and in an earlier test by 38 in VN."}, "notes": ["The spectrum is that of independent particles, without local fields or spin–orbit coupling. The free electrons' damping isn't calculated, but taken as 0.1 eV. The transitions between bands are smeared by 0.1 eV, and their lifetimes, which would smooth peaks and dips, are left out.", "A reflectance is a flat surface's at normal incidence, and the colour is that of its mirror reflection in daylight. They and ε are means over polarisations. The film is free-standing and has that mean ε, and the sunlight is AM1.5G. The sphere is far smaller than the wavelength, and a value for a range is a mean over photon energy.", "The 4f electrons of Tb are held in the core, so every transition from or to them is missing.", "The remaining notes are on the crystal's structure and ground state.", "A real form can lie above another if it is made at high pressure or temperature. DFT can also misrank two forms, as r²SCAN puts rutile above anatase, and hcp Co above bcc.", "Tb is calculated as trivalent, with its 4f electrons held in the core, so their moment and levels are left out. Its PAW file is pslibrary's, regenerated with an added f projector that was set by agreement with VASP."], "caution": "Some of these results are doubtful; see the notes after them.", "structure": {"cell": {"a": 5.179}, "sites": [["Tb", "4a", 0, 0, 0], ["H", "4b", 0.5, 0.5, 0.5], ["H", "8c", 0.25, 0.25, 0.25]], "relaxed_in": "r²SCAN", "starting_structure": "a calculated one from the Materials Project"}, "values": {"unscreened_plasma_energy_of_free_electrons_eV": null, "lowest_plasmon_eV": null, "interband_onset_eV": null, "reflectance_percent": {"450 nm": 39, "550 nm": 39, "633 nm": 42, "650 nm": 42}, "permittivity_at_633_nm": {"ε1": 9.4, "ε2": 14}, "interband_ε2": {"0.5 eV": 14, "0.75 eV": 7.7, "1 eV": 6.2, "1.25 eV": 6.2, "1.5 eV": 7.2, "2 eV": 14, "3 eV": 11, "5 eV": 5.8}, "colour_CIELAB": {"L*": 69, "a*": 2, "b*": 1, "C*": 2}, "sunlight_absorbed_by_an_opaque_piece_percent": 62, "daylight_through_a_10_nm_film_percent": 34, "absorption_of_a_small_sphere_in_water_um2_per_um3": {"400 to 700 nm": 13, "700 to 1350 nm": 3.5}, "mean_interband_ε2_from_800_to_2500_nm": 7.5}, "ground_state": {"method": "r²SCAN", "program": "our DFT code", "energy_above_hull_meV_per_atom": 75, "magnetic_order_without_4f_moments": "none"}, "notes_on_the_results": {"notes": ["In this method it is a semimetal, whose few free carriers depend on how the Fermi level is smeared. Their plasma energy comes out about 1.5 eV, which is too rough to count as a value, and the plasmon gets none either.", "Up to 8 eV, the mean ε₂ of the transitions between bands has a local peak of 14 at 1.9 eV. It is already over 1 at 0.3 eV, the lowest energy that is looked at, so no onset is given.", "The absorption of a small sphere of it in water has no strong, clear peak between 0.5 and 5 eV, but rises to 58 μm² per μm³ by 5 eV. The sphere's plasmon needs ε₁ near −3.5 and a small ε₂.", "The remaining notes are on the crystal's structure and ground state.", "The crystal lies 75 meV per atom above another structure of this formula, one from the Materials Project in space group P-3c1."]}, "run_times": {"this_property": ["Our DFT code, r²SCAN single point with independent-particle optics (4 atoms, 12×12×12 k-mesh, 28 bands, k·p interpolation between the k-points): 13 s on 4 vCPUs (AMD EPYC)."]}}